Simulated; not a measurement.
{"formula": "RhAs3", "space_group": "Im-3", "property": "relaxed structure and ground state", "method": {"name": "rev-vdW-DF2", "program": "VASP 6.6.1", "in_general": "The crystal is relaxed with density functional theory in VASP, a plane-wave PAW code, using rev-vdW-DF2, a nonlocal van der Waals functional, with spin. DFT starts from a learned potential's guess (PET-MAD or PET-OMat) where that lies near the starting structure, and from the starting structure too where the guess goes far. A few collinear magnetic orders are tried wherever a moment survives, and the relaxation keeps the starting symmetry unless such an order lowers it. All this is at 0 K, for perfectly ordered crystals, without zero-point energy, spin–orbit coupling or a Hubbard U. VASP gives the energies, forces and stresses, and our own optimiser moves the atoms and the cell, with the stress corrected for the finite cutoff."}, "values": {"volume_Å3_per_atom": 19.41, "density_g_per_cm3": 7.01, "formation_energy_eV_per_atom": -0.408, "band_gap_eV": 0.0, "magnetic_order": "none"}, "structure": {"cell": {"a": 8.532}, "sites": [["Rh", "8c", 0.25, 0.25, 0.25], ["As", "24g", 0, 0.1465, 0.3479]], "relaxed_in": "rev-vdW-DF2", "starting_structure": "a measured one from the Crystallography Open Database", "before_relaxation": {"space_group": "Im-3", "cell": {"a": 8.451}, "sites": [["Rh", "8c", 0.25, 0.25, 0.25], ["As", "24g", 0, 0.1459, 0.3483]]}}, "measured": ["Measured at an unlisted temperature: a = 8.451 Å (Acta Chemica Scandinavica A 28, 99, 1974; COD 9015095). The relaxed volume is 2.9% larger. In the measured cell, the relaxed fractional coordinates put every atom within 0.01 Å of its measured place."], "notes_on_the_results": {"notes": ["Relaxed RhAs₃: space group Im-3, 16 atoms in the primitive cell, 19.41 Å³ per atom, 7.01 g/cm³", "Neighbours: Rh has 6 As at 2.46 Å [RhAs₆ octahedron, angles 84 to 96°]. As has 2 Rh at 2.46 Å and 2 As at 2.50 and 2.60 Å.", "Formation energy: −0.408 eV per atom, from fcc Rh (space group Fm-3m) and grey As (space group R-3m).", "Magnetism: no moments survive from a start with parallel spins.", "Band gap (rev-vdW-DF2): none, or under 0.05 eV, as the valence and conduction bands touch or nearly do. The density of states at the Fermi level, averaged over about 0.1 eV, is under 0.02 per eV per atom."]}, "run_times": {"this_calculation": ["VASP, rev-vdW-DF2 single point, 2 runs (16 atoms): 46 s (3×3×3 k-mesh, spin-polarised, light settings) and 1.9 min (6×6×6 k-mesh) on 32 vCPUs (AMD EPYC).", "The learned potential PET-OMat, finite-difference Hessian to precondition DFT's relaxation (16 atoms): 13 s on 4 vCPUs (AMD EPYC).", "VASP, rev-vdW-DF2 relaxation (16 atoms, 4×4×4 k-mesh, 3 steps): 2.5 min on 32 vCPUs (AMD EPYC).", "VASP, rev-vdW-DF2 single point with band energies (16 atoms, 6×6×6 k-mesh, bands at 135 k-points): 6.7 min on 32 vCPUs (AMD EPYC).", "Together these used 6.3 vCPU-hours."]}}